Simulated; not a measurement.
{"formula": "LuMn4P2", "space_group": "P4_2/mnm", "property": "barrier to an atom's migration", "of": {"atom": "Mn", "mechanism": "vacancy", "path": "the easiest"}, "method": {"name": "r²SCAN in a supercell, on paths from nudged elastic bands in the learned potential PET-OMat", "program": "The DFT code, with UPET 0.3.1 and ASE 3.30 for the paths", "known_error": "For vacancies in eight pure metals in our tests, plain r²SCAN missed measured barriers by 0.12 eV on average."}, "notes": ["The barrier is the least energy, above the lowest form of one isolated vacancy, at which the hops that were found join into an endless path. The energy to make the vacancy, its binding to other defects, and zero-point motion are left out.", "The supercell has 56 atoms and repeats every 10.2 Å, with the crystal's lattice held. The vacancy is neutral, since the crystal is a metal.", "The potential's own figures and the size corrections come from structures that the learned potential PET-OMat relaxed and DFT didn't. The potential was trained on PBE.", "Only hops between Mn's own sites were tried, though in an alloy a path through another element's may be lower.", "Each energy has its own size correction, for the strain between the defect and its periodic copies, which the potential finds in a cell of 280 atoms.", "The search follows a limited number of forms and hops, and can miss a lower path.", "Fixed settings of the search for hops, unless a run says otherwise: BFGS relaxes the defect's forms to 0.015 eV/Å or for 150 steps, whichever comes first. Each hop is first relaxed halfway along, in up to 5 of the roomiest ways past the atoms in between. Only hops that may bear on a barrier, and a few more, get a band, by one of those ways. Another way gets one only if its middle lies below that band's top, so a lower way can be missed. A band starts with 5 to 9 images between its ends, and has springs of 1 eV/Å² and the improved tangent. FIRE moves it to 0.3 eV/Å or for 25 steps, and then, with its top image climbing and looser limits for the others, to 0.04 eV/Å or for 80 steps. A band that passes a resting place is split there. A top image that hasn't settled is then moved on its own, by BFGS. A hop is given up if its ends relax to other places, if over 0.12 eV/Å is left on its top image, or if an atom jumps over 2.2 Å between images. In a larger cell BFGS relaxes each form and saddle to 0.01 eV/Å or for 110 steps, with a saddle kept from moving along its unstable mode, or along its band if none is found. It counts as lost there if its fastest atom's distance to one of its 4 nearest neighbours changes by over 0.3 Å. Any band still running 120 minutes into the search is stopped, and so is any relaxation at 180 minutes.", "Fixed settings of the denser bands in PET-OMat: up to 12 hops that still have no saddle, and may decide the easiest path or the barrier that was asked for, get such bands from two starts, and keep the lower. Those have 7 to 35 images between their ends, whatever number the run has set, and springs of 5 eV/Å². FIRE moves them whole for up to 250 steps, and only then do their top images climb, by BFGS. They are given up 220 minutes into the search, and in this potential the search's other two limits on time are 180 minutes longer than usual.", "Fixed settings of DFT's correction of a hop: it takes up to 10 quasi-Newton steps, which start from the potential's force constants and move no atom over 0.2 Å. They end once the next is predicted to change the energy by under 0.02 eV, or 0.06 after the last that is allowed, and that change is added. A saddle whose first forces reach 0.15 eV/Å (rms) is also tested by a step off it, if any step is left.", "The remaining notes are on the crystal's structure and ground state.", "r²SCAN can give a metal moments that are too large, or that the real one lacks, and can choose the wrong order."], "caution": "Some of these results are doubtful; see the notes after them.", "values": {"barrier_eV": 1.3, "path_crosses_the_crystal": "in all three directions", "hops_calculated_in_DFT": [{"between": "two Mn sites", "length_Å": 2.63, "saddle_above_the_lowest_form_eV": 1.3}], "neighbours_of_the_moving_atom": {"at_the_limiting_saddle": "2 P at 2.24 to 2.49 Å and 1 Lu at 2.91 Å", "nearest_other_atom_there": "Mn at 2.40 Å", "nearest_P_there_had_they_not_moved": "1.97 to 2.54 Å", "nearest_P_when_it_is_on_its_lattice_site": "3 at 2.36 to 2.41 Å"}, "size_correction_in_the_barrier_eV": 0.0, "by_the_learned_potential_alone": {"barrier_eV": 1.0, "energies_along_the_limiting_hop_without_size_correction_eV": [0.0, 0.24, 0.73, 0.99, 0.81, 0.32, 0.0], "limiting_hop_bows_by_Å": 0.0}}, "structure": {"cell": {"a": 7.238, "c": 3.742}, "sites": [["Lu", "2a", 0, 0, 0], ["Mn", "8i", 0.1579, 0.5881, 0], ["P", "4f", 0.2912, 0.2912, 0]], "relaxed_in": "r²SCAN", "starting_structure": "a calculated one, made by putting other elements into a structure from the Materials Project or the Crystallography Open Database and relaxing it with the learned potential PET-OMat"}, "ground_state": {"method": "r²SCAN", "program": "dft", "energy_above_hull_meV_per_atom": 39, "magnetic_order": "antiferromagnetic"}, "notes_on_the_results": {"notes": ["The supercell's net moment is 3.4 μB with the vacancy at rest, and 3.5 at the saddle, where the moving Mn has 3.3. Each was started from one pattern of spins, and other states of the spins or orbitals, which weren't searched, could shift the barrier. Hops that differ only in the spins of their two sites count as one, so another of them may be lower.", "On the potential's vacancy and saddle, r²SCAN found forces of 0.23 eV/Å (rms). Relaxing them in r²SCAN moved atoms by up to 0.15 Å. That took 2 steps for the vacancy and 2 steps for the saddle.", "Of 4 candidate hops, the potential has a finished band for 3. With no correction for the cell's size, it has the limiting hop's top at 0.99 eV. The lowest hops that this calculation left to the potential are one of 2.62 Å along ⟨210⟩, with its top at 1.10 eV; one of 2.60 Å along ⟨110⟩, at 1.86 eV. Those with no finished band include one of 3.74 Å along c, whose roughly relaxed middle lies at 3.76 eV.", "Joining hops into one network in all three directions takes 1.30 eV without a size correction, by a calculation that rests partly on structures which only the potential relaxed.", "For such a defect a potential can be much farther from DFT than for a simple ion in a salt. To the potential this lattice is stretched, with a mean tension of 11.0 GPa, which can shift its own values. PET-OMat takes no spins as input, and learned mostly from parallel ones.", "In the supercell the potential has 0.99 eV for the saddle that limits its own easiest path, and on the same structures, with no atom moved, a second potential, MACE-MPA-0, has 0.83 eV."]}, "run_times": {"this_property": ["The learned potential PET-OMat, relaxations and nudged elastic bands for a vacancy's hops, then single points of the smaller cell in MACE-MPA-0 (55 atoms, at least 3 paths, minima and saddles relaxed again with 279 atoms): 97 s on 16 vCPUs (AMD EPYC).", "The learned potential PET-OMat, finite-difference Hessian to precondition DFT's steps, 2 runs (55 atoms): 38 to 45 s each on 4 vCPUs (AMD EPYC).", "r²SCAN single point, 7 runs (55 atoms, 75 k-points, spin-polarised): 2.1 to 10 min each on 16 vCPUs, summing to 34 min.", "Together these used 9.6 vCPU-hours."]}}